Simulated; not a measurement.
{"formula": "KEuPdO3", "space_group": "C2/m", "property": "surface energy and band edges", "of": {"face": "(0 0 1)", "termination": "K, with O at 1.12 Å beneath it as cut"}, "method": {"name": "r²SCAN on a slab, with HSE06 for the band edges that are marked so", "program": "dft", "known_error": "Magnets with a gap are untested, and on ten faces of other crystals ionisation energies were on average 0.8 eV too low in r²SCAN and 0.4 eV off in HSE06, and up to 1.7 and 1.1 too low."}, "notes": ["The slab was started in the crystal's magnetic order, and no other was tried at the face.", "Its f electrons can settle in other orbitals than the crystal's, which isn't checked directly. In our tests that moved a metal's surface energy by about 0.1 J/m², and made an oxide's far too high.", "The moments are sizes, for each element's outermost atoms, however deep those lie. Each is within a sphere whose radius is about 0.4 of its atom's shortest bond, so a change in that bond at the face changes the value by that alone.", "The cut breaks 23.3 K–O (2.90 to 2.92 Å) bonds per nm², for the two new faces together.", "The slab's atoms weren't shaken in DFT, so any distortion that orders the orbitals at the face may have been missed. In our tests with a U on six faces whose ions have a choice of orbitals, shaking lowered two surface energies, by 12 and 23%.", "The slab is bare and stoichiometric. A learned potential (PET-OMat) chose its cut and starting positions, from which r²SCAN relaxed it, with its middle held. A reconstruction may have been missed.", "The remaining notes are on the crystal's structure and ground state.", "r²SCAN puts Eu's filled 4f levels too high, which narrows the gap of a compound of divalent Eu or closes it, and its volume can be 5% too small. It also binds trivalent Eu too weakly, by about 0.6 eV for each Eu atom beyond its usual error, in our test against measurement.", "Beside the open 4f shell of trivalent Ce, Eu or Yb, the gap in r²SCAN usually opens at the 4f levels, and was 4 to 8 times too narrow in our tests on five oxides.", "r²SCAN can choose the wrong magnetic order, or give one to a crystal that really has none."], "caution": "The crystal's structure or ground state is in some doubt; see the notes after the results.", "values": {"surface_energy_J_per_m2": 0.46, "ionisation_energy_eV": 2.35, "electron_affinity_eV": 2.25, "ionisation_energy_hse06_eV": 3.11, "electron_affinity_hse06_eV": 1.08, "gap_at_face_eV": 0.1, "tensile_surface_stress_averaged_over_directions_N_per_m": 0.1, "outer_atoms_move_out_from_slab_middle_A": {"K": -0.2}, "moment_within_spheres_of_topmost_atoms_μB": {"Eu": 6.06}, "their_moment_within_spheres_in_the_crystal_μB": {"Eu": 6.05}}, "structure": {"cell": {"a": 13.132, "b": 3.923, "c": 7.329, "beta": 104.64}, "sites": [["K", "4i", 0.1433, 0, 0.0639], ["Eu", "4i", 0.1509, 0, 0.577], ["Pd", "4i", 0.494, 0, 0.7229], ["O", "4i", 0.0057, 0, 0.3073], ["O", "4i", 0.3323, 0, 0.6321], ["O", "4i", 0.3477, 0, 0.2223]], "relaxed_in": "r²SCAN", "starting_structure": "a measured one from the Crystallography Open Database", "slab": {"atoms": 36, "thickness_A": 21.3, "surface_cell": {"a": 3.92, "b": 6.85, "gamma": 106.6}}}, "ground_state": {"method": "r²SCAN", "program": "dft", "energy_above_hull_meV_per_atom": 0, "magnetic_order": "ferromagnetic", "kind_of_order_is_decided_in_this_method": false}, "notes_on_the_results": {"notes": ["The remaining notes are on the crystal's structure and ground state.", "Its Eu has a moment of about 6 μB, which marks it as trivalent, or nearly so. The real trivalent ion has no moment in its ground state, since its orbital moment, which is left out here, cancels its spin. r²SCAN also puts its one empty majority-spin 4f level at or just above the Fermi level, which closes any real gap or makes it far too narrow.", "The magnetic order is undecided, since the lowest states are too close to rank with confidence."]}, "run_times": {"this_property": ["The learned potential PET-OMat, first guess at the structure, which DFT may not use (12 atoms): 8 s on 4 vCPUs (AMD EPYC).", "The learned potential PET-OMat, screening and relaxations of candidate slabs, 3 runs (at most 96 atoms): from 37 s (1 face) to 6.8 min (13 faces) on 16 vCPUs, summing to 8.7 min.", "r²SCAN relaxation in a fixed cell, 9 runs (spin-polarised, cell with vacuum): from 32 s (24 atoms, 24 k-points, 5 steps) to 5.4 min (60 atoms, 40 k-points, 5 steps) on 16 vCPUs (AMD EPYC), summing to 15 min.", "r²SCAN single point, 13 runs (spin-polarised): from 20 s (24 atoms, 18 k-points, cell with vacuum) to 5.1 min (60 atoms, 70 k-points, cell with vacuum) on 16 vCPUs (AMD EPYC), summing to 21 min.", "r²SCAN single point with band energies, 4 runs (spin-polarised): from 11 s (12 atoms, 135 k-points, bands at 1 k-point) to 7.6 min (60 atoms, 70 k-points, bands at 24 k-points, cell with vacuum) on 16 vCPUs (AMD EPYC), summing to 14 min.", "r²SCAN single point with band energies (12 atoms, 36 k-points, bands at 1 k-point, spin-polarised): 13 s on 4 vCPUs (AMD EPYC).", "HSE06 single point with band energies (12 atoms, 36 k-points, bands at 2 k-points, spin-polarised): 39 s on 16 vCPUs (AMD EPYC).", "HSE06 single point, 3 runs (spin-polarised, cell with vacuum): from 3.0 min (24 atoms, 18 k-points) to 7.5 min (36 atoms, 12 k-points) on 16 vCPUs (AMD EPYC), summing to 15 min.", "Together these used 20 vCPU-hours.", "These runs were for 3 cuts of its faces together."]}}